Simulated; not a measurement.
{"formula": "Ta3VCr8", "space_group": "P3m1", "property": "relaxed structure and formation energy", "method": {"name": "r²SCAN", "program": "dft", "known_error": "On alloys and other crystals with few anions or none in our tests, it missed measured formation enthalpies by 0.05 eV per atom and volumes by 1.5% on average. Its competing phases and elements may have used any of our builds. Put on one zero, their energies agreed within 0.13 meV per atom in nine of ten, but about one magnetic run in fifty ended in another state."}, "notes": ["A learned potential took the relaxation's first steps, and DFT finished it. No distortion of lower symmetry was looked for, except any that an order of spins or orbitals brings, so the crystal may be unstable against one.", "The values with spin–orbit coupling rest on a further run, with no atom moved. All the others leave it out.", "The hull is built from a list of measured and predicted phases of these elements, in the same method. Most of those were relaxed by a learned potential and then loosely by DFT, which in a few left the potential's cell as it was.", "In our tests the cohesive energies of 22 transition metals missed by 0.4 eV per atom on average, and a compound carries its elements' errors in proportion.", "The states at the Fermi level are averaged over about 0.1 eV.", "A label such as Ta1 counts that element's sites, in the structure's order.", "The formation energy is relative to bcc Ta, bcc V and antiferromagnetic bcc Cr.", "Our list of phases has no other structure of this formula, so none was compared.", "r²SCAN puts the magnetic metals Cr, Fe and Co too low in energy beside many of their compounds, so one that has been made can seem unstable, most of all where that element is among its competing phases. In our tests, the formation energies of CoSb, Co₂P, Zr₂Co, HfCo₂, FeGe, FeSi and Cr₃Si lay about 0.1 to 0.2 eV per atom above measured ones, but those of Pt's alloys with Cr or Fe (CrPt₃, FePt, FePt₃ and Fe₃Pt) lay about as far below."], "values": {"formation_energy_eV_per_atom": 0.122, "energy_above_hull_meV_per_atom": 149, "cohesive_energy_eV_per_atom": 4.58, "band_gap_eV": 0.0, "states_at_fermi_level_per_eV_per_atom": 0.83, "unenhanced_sommerfeld_coefficient_mJ_per_K2_per_mol_of_atoms": 1.96, "density_g_per_cm3": 10.46, "volume_Å3_per_atom": 13.36, "magnetic_order": "none", "formation_energy_with_spin_orbit_eV_per_atom": 0.118, "band_gap_with_spin_orbit_eV": 0.0, "states_at_fermi_level_with_spin_orbit_per_eV_per_atom": 0.86, "dimensions_of_bonding": 3, "is_polar": true, "nearest_neighbours_Å": {"Cr–Cr": 2.36, "Ta–Cr": 2.77, "V–Cr": 2.78}, "neighbours": {"Ta1": "12 Cr (3 at 2.77, 3 at 2.83 and 6 at 2.85 Å), 3 V at 2.94 Å and 1 Ta at 3.04 Å", "Ta2": "12 Cr (6 at 2.83 and 6 at 2.86 Å) and 4 Ta (3 at 2.96 and 1 at 3.04 Å)", "Ta3": "12 Cr (3 at 2.83 and 9 at 2.85 Å), 3 Ta at 2.96 Å and 1 V at 3.00 Å", "V": "12 Cr (3 at 2.78, 3 at 2.83 and 6 at 2.84 Å) and 4 Ta (3 at 2.94 and 1 at 3.00 Å)", "Cr1": "6 Cr (3 at 2.45 and 3 at 2.47 Å) and 6 Ta at 2.83 Å [icosahedron]", "Cr2": "6 Cr (3 at 2.41 and 3 at 2.43 Å), 3 V at 2.83 Å and 3 Ta at 2.83 Å [icosahedron]", "Cr3": "6 Cr (2 at 2.36, 1 at 2.43 and 3 at 2.47 Å), 1 V at 2.78 Å and 5 Ta (3 at 2.85 and 2 at 2.86 Å) [icosahedron]", "Cr4": "6 Cr at 2.37 to 2.46 Å, 4 Ta (1 at 2.77, 1 at 2.83 and 2 at 2.85 Å) and 2 V at 2.84 Å [icosahedron]"}, "lowest_mixture_of_other_formulas": [{"formula": "Cr", "share_of_atoms": 0.583}, {"formula": "TaVCr", "space_group": "Imma", "share_of_atoms": 0.25, "formation_energy_eV_per_atom": -0.102, "structure_is_by_analogy": true}, {"formula": "Ta", "space_group": "P-42_1m", "share_of_atoms": 0.167, "formation_energy_eV_per_atom": -0.01, "lies_below_the_elements_reference": true, "structure_is_from": "the Materials Project"}], "energy_above_that_mixture_meV_per_atom": 149}, "structure": {"cell": {"a": 4.833, "c": 7.927}, "sites": [["Ta", "1a", 0, 0, 0], ["Ta", "1a", 0, 0, 0.3831], ["Ta", "1b", "1/3", "2/3", 0.5064], ["V", "1b", "1/3", "2/3", 0.8847], ["Cr", "1c", "2/3", "1/3", 0.4445], ["Cr", "1c", "2/3", "1/3", 0.942], ["Cr", "3d", 0.4963, 0.5037, 0.1904], ["Cr", "3d", 0.8365, 0.1635, 0.6962]], "relaxed_in": "r²SCAN", "before_relaxation": {"source": "a calculated one from the Alexandria database", "space_group": "P3m1", "cell": {"a": 4.86, "c": 7.982}, "sites": [["Ta", "1a", 0, 0, 0], ["Ta", "1a", 0, 0, 0.383], ["Ta", "1b", "1/3", "2/3", 0.5066], ["V", "1b", "1/3", "2/3", 0.8846], ["Cr", "1c", "2/3", "1/3", 0.4442], ["Cr", "1c", "2/3", "1/3", 0.9422], ["Cr", "3d", 0.4963, 0.5037, 0.1905], ["Cr", "3d", 0.8365, 0.1635, 0.696]]}}, "notes_on_the_results": {"notes": ["No lower state came from starting with parallel or opposed spins."]}, "run_times": {"relaxation_and_ground_state": ["The learned potential PET-OMat, first guess at the structure, which DFT may not use (12 atoms): 13 s on 4 vCPUs (AMD EPYC).", "r²SCAN single point, 18 runs (12 atoms): from 15 s (288 k-points, light settings) to 6.9 min (240 k-points, spin-polarised, light settings) on 4 vCPUs, summing to 25 min.", "r²SCAN single point, 6 runs (spin-polarised, light settings): from 21 s to 85 s (both of those: 24 atoms, 144 k-points) on 16 vCPUs, summing to 4.4 min.", "r²SCAN relaxation, 3 runs (12 atoms): from 11 s (288 k-points, 5 steps) to 45 s (243 k-points, spin-polarised, 7 steps) on 16 vCPUs, summing to 98 s.", "r²SCAN single point (12 atoms, 240 k-points, spin-polarised, light settings): 6.0 min on 4 vCPUs (Intel Xeon).", "r²SCAN single point with band energies (12 atoms, 320 k-points, bands at 190 k-points): 16 s on 16 vCPUs (AMD EPYC).", "r²SCAN single point with density of states (12 atoms, 144 k-points, 1,152-point k-mesh for the density of states): 20 s on 16 vCPUs (Intel Xeon).", "r²SCAN+SOC single point with density of states (12 atoms, 144 k-points, 1,152-point k-mesh for the density of states): 73 s on 16 vCPUs (Intel Xeon).", "Together these used 4.2 vCPU-hours."]}}